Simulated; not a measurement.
{"formula": "ZnGa2Al3", "space_group": "P-1", "property": "orbital make-up of the electronic states", "method": {"name": "r²SCAN, with Löwdin's projections of the states", "program": "our DFT code", "known_error": "In our tests on 61 crystals, our DFT code and VASP agreed within 0.05 eV on a centre and 1 point on a share nine times in ten, but another choice of orbitals often changes a share by 10 to 60% of itself, and typically moves a centre by 0.1 eV, or by 0.3 for an early metal's d and 0.7 for a metal's p."}, "notes": ["Our DFT code projects the states on free atoms' orbitals, made orthogonal by Löwdin's method, and our own script averages over energy, so counts and shares are approximate.", "A shell's centre is the mean energy of the middle 80% of its filled states, over all its element's atoms, and its marks are the means around their 10% and 90% points. Its count includes its share of the bonds, so a formally empty shell has one too.", "In our tests against measurement (in arXiv:1505.05245 and arXiv:2007.11150), r²SCAN put the d states of Zn and Cd 1.6 to 3.2 eV too high.", "Energies are from the Fermi level, and states are counted down to −17 eV. A shell may have gaps between its marks, so its centre is a mean and needn't be a level. Weight in a distant band can pull a mark far out, and the centre too.", "Densities of states are of both spins, and are converged to about 5%, except beside narrow peaks and in dips. Those at the Fermi level are averaged over about 0.1 eV, so beside a steep edge they take in its tail.", "The rest of the states lies in shells that aren't named, such as most elements' outer s, or in no orbital, as between the atoms. Most metals' empty p shells aren't projected on, so their neighbours' counts and shares take in part of that weight."], "values": {"filled_shells": {"Zn 3d": {"electrons_per_atom": 9.9, "centre_eV": -7.93, "lower_mark_eV": -8.3, "upper_mark_eV": -7.5}, "Ga 4s": {"electrons_per_atom": 1.2, "centre_eV": -5.76, "lower_mark_eV": -10.6, "upper_mark_eV": -1.0}, "Ga 4p": {"electrons_per_atom": 2.2, "centre_eV": -4.52, "lower_mark_eV": -9.2, "upper_mark_eV": -0.9}, "Al 3p": {"electrons_per_atom": 2.1, "centre_eV": -4.71, "lower_mark_eV": -9.5, "upper_mark_eV": -0.9}}, "states_at_the_fermi_level_per_eV_per_atom": 0.35, "mean_states_per_eV_per_atom_in_ranges_from_the_fermi_level": {"−1.5 to 0 eV": 0.33, "−0.3 to 0 eV": 0.33, "0 to 0.3 eV": 0.36, "0 to 1.5 eV": 0.37}, "shares_at_the_fermi_level_percent": {"Al 3p": 34, "Ga 4p": 25, "Ga 4s": 11, "Zn 3d": 1, "the rest": 29}, "states_at_the_fermi_level_per_eV_per_atom_of_its_element": {"Zn 3d": 0.014, "Ga 4s": 0.12, "Ga 4p": 0.26, "Al 3p": 0.24}}, "structure": {"cell": {"a": 4.927, "b": 6.302, "c": 13.033, "alpha": 85.12, "beta": 83.58, "gamma": 74.53}, "sites": [["Zn", "2i", 0.0366, 0.0215, 0.104], ["Zn", "2i", 0.1306, 0.0633, 0.3078], ["Ga", "2i", 0.2026, 0.108, 0.5199], ["Ga", "2i", 0.3764, 0.1915, 0.934], ["Ga", "2i", 0.4566, 0.238, 0.1428], ["Ga", "2i", 0.4532, 0.7209, 0.6486], ["Al", "2i", 0.0374, 0.5215, 0.6054], ["Al", "2i", 0.119, 0.5627, 0.8127], ["Al", "2i", 0.2008, 0.6118, 0.0208], ["Al", "2i", 0.2873, 0.656, 0.2299], ["Al", "2i", 0.291, 0.1409, 0.7277], ["Al", "2i", 0.3762, 0.6916, 0.4378]], "relaxed_in": "r²SCAN", "starting_structure": "a calculated one from the Alexandria database"}, "ground_state": {"method": "r²SCAN", "program": "our DFT code", "energy_above_hull_meV_per_atom": 76, "magnetic_order": "none"}, "notes_on_the_results": {"notes": ["Within 1.5 eV of the Fermi level the density of states, per eV and atom and averaged over about 0.1 eV, is highest (0.38) at +1.20 eV. Within 1.5 eV of the Fermi level it is lowest (0.30) at −1.45 eV."]}, "run_times": {"this_property": ["Our DFT code, r²SCAN single point with density of states (24 atoms, 144 k-points, 770-point k-mesh for the density of states): 4.8 min on 16 vCPUs (Intel Xeon)."]}}